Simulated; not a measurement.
{"formula": "CaNb2O6", "space_group": "Pbcn", "property": "the gap and the moments in a hybrid functional", "method": {"name": "a hybrid functional, starting from the crystal as relaxed in r²SCAN", "program": "dft", "settings": {"hybrid": "r2SCAN0"}, "run_in": "r²SCAN0", "as_run": ["The DFT code calculated the crystal as relaxed in r²SCAN, with no atom moved, in r²SCAN0, which has 25% exact exchange at every range, with the rest of exchange and correlation from r²SCAN."], "in_general": "Bands and any moments are made self-consistent in the hybrid from the ground state's magnetic order, with atoms held and without spin–orbit coupling. The less a crystal screens, the more exact exchange it needs. In our tests against 125 nonmagnetic solids' measured gaps, HSE06 was mostly nearer where PBE0 gave under 5 eV, which averaged 0.5 too wide. PBE0 was nearer above. Beyond 6.5 eV both fell short. The DFT code gives the levels and the moments, and our own scripts find the band edges among them."}, "notes": ["The DFT code calculated the crystal as relaxed in r²SCAN, with no atom moved, in r²SCAN0, which has 25% exact exchange at every range, with the rest of exchange and correlation from r²SCAN."], "values": {"band_gap_by_r²SCAN0_in_eV": 6.43}, "structure": {"cell": {"a": 15.001, "b": 5.784, "c": 5.218}, "sites": [["Ca", "4c", 0, 0.2221, 0.25], ["Nb", "8d", 0.1651, 0.3138, 0.7009], ["O", "8d", 0.0884, 0.0986, 0.5954], ["O", "8d", 0.0997, 0.4304, 0.9916], ["O", "8d", 0.243, 0.3599, 0.3766]], "relaxed_in": "r²SCAN", "starting_structure": "a measured one from the Crystallography Open Database"}, "notes_on_the_results": {"notes": ["Band gap (r²SCAN0): 6.43 eV, indirect, from a point near k = (0, 0, 0.32) to Γ. The least direct gap is 6.50 eV, at Γ. r²SCAN's own gap is 4.22 eV, and its least direct gap is 4.31 eV. Here k is in the reciprocal axes of the conventional cell."]}, "run_times": {"this_calculation": ["r²SCAN0 single point with band energies (36 atoms, 12 k-points, bands at 7 k-points): 3.1 min on 16 vCPUs (Intel Xeon)."]}}